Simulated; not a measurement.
{"fragment": "RuCl2", "formula": "RuCl2", "face": "RuAl(110)", "about": "Part of a network of reactions for the thermal atomic layer deposition of RuAl on itself. The slab was cut from the crystal at rev-vdW-DF2's lattice (a = 2.993 Å), and is 6.3 Å thick, with its lowest 50% of atoms held and Al and Ru outermost. In rev-vdW-DF2 its surface energy is 42% above that of the lowest face that was tried, (100), at chemical potentials midway between those of the film's equilibria with its two neighbouring solids. In rev-vdW-DF2's tests of this slab with Cl, CO and an adatom, a finer k-mesh than the energies' moved an energy of adsorption by up to 0.007 eV (0.4%), a wider cell (where the site was the same) by 0.01 eV (0.6%), and more held layers by 0.05 eV (2.7%), where the percentages are of those energies' mean size. The clean slab has no moment in rev-vdW-DF2, but r²SCAN+rVV10 has a magnetic state that is 1 meV an atom lower, which isn't used.", "method": "Plane-wave PAW DFT. rev-vdW-DF2 made the structures and vibrations, from starts that learned potentials proposed, and r²SCAN+rVV10, optB88-vdW and RPBE are single points on those structures. optB88-vdW is close kin to rev-vdW-DF2, so their agreement shows little, and RPBE has no dispersion, so it binds large fragments too weakly. A star marks what is adsorbed. Each fragment is alone in its cell on a clean face, where a film that grows is crowded and rough. Energies are electronic, with no zero-point energy unless they say so. The slab is Al32Ru32, with its lowest 32 atoms held, in a cell of 1.01 nm² by 22.5 Å, with a dipole correction. Its k-mesh is 2×2 shifted for structures and 3×3 for energies, which are extrapolated from a Gaussian smearing of 0.2 eV. Each energy had a search for lower electronic states. rev-vdW-DF2's also tested for a magnet, and the other methods have spin only where it found one. Free molecules and solids were relaxed in rev-vdW-DF2 too, in cells and meshes of their own, and each method has one cutoff for them and the slab. Atoms count as bonded within 1.22 times the sum of their covalent radii plus 0.1 Å, and hollows of different stacking aren't told apart. Wavenumbers are with the slab held still, so by the reduced mass the stretch of a bond to one of its atoms is too low, by up to about half where that atom is much the lighter.", "search": "The learned potential PET-MAD relaxed 112 starts, which were made by docking it at random sites. It then tried 64 changes to the lowest. Another learned potential relaxed 144 more starts. DFT relaxed 5 of the proposed structures.", "known_errors": ["Against 9 binding energies of H, O and small molecules on Ru, Rh and Ir, derived from measurements, the mean absolute error was 0.33 eV (29% of the mean size) in rev-vdW-DF2, 0.49 (43%) in r²SCAN+rVV10, 0.33 (29%) in optB88-vdW and 0.29 (25%) in RPBE. In rev-vdW-DF2, all of them were too strong. RPBE's error is mostly that of NH₃ and two alkanes, which it binds too weakly or not at all. In rev-vdW-DF2, 7 differences between them of over 0.2 eV (0.61 on average) were 25% off, and 100% had the right sign. So rev-vdW-DF2 missed our pass mark (0.2 eV and 25%, with differences under 50% off and 85% right in sign). Trends between faces are barely tested. No measured case had a halogen, a precursor or a large ligand, or was on Mo or a compound.", "In all 26 whole reactions that were checked against tabulated enthalpies (of metal halides, carbonyls and RuO₄), all four methods put the way from the gaseous precursor to the film too far uphill, by a mean 1.6 to 1.9 eV a molecule (47% to 57% of the mean size). Their spread doesn't show this error, and how it's shared among the steps is unknown.", "A random 75 early fragments were searched again, about three times as hard and from another seed. In rev-vdW-DF2 that found a state over 0.1 eV lower (3% of a mean formation energy) in 6 of them, by at most 0.8 eV. The larger ones among them had had about 50 to 65 starts on PET-MAD, where later ones have 112."], "first_starts_that_became_something_else_on_PET-MAD": {"RuCl* + Cl*": 7, "Ru* + 2 Cl*": 2}, "formation_energy_eV": {"reaction": "Ru(solid) + 2 HCl(g) → RuCl2* + H2(g)", "rev-vdW-DF2": -1.3, "r²SCAN+rVV10": -1.51, "optB88-vdW": -1.45, "RPBE": -0.61, "range": "0.90 eV, 74% of their mean size (0.21 eV without RPBE)", "signs": "agree"}, "in_rev-vdW-DF2": {"bonded": "Ru to 1 Al and 2 Ru; Cl to 1 Ru; Cl to 1 Al and 1 Ru", "bonds_to_the_slab_Å": {"Ru1–Ru(s)": [2.31, 2.81], "Ru1–Al(s)": [2.41], "Cl2–Ru(s)": [2.45], "Cl3–Ru(s)": [2.57], "Cl3–Al(s)": [2.84]}, "own_bonds_Å": {"Ru1–Cl2": 2.3, "Ru1–Cl3": 2.34}, "bader_charge_e": -1.04, "bader_charges_e": {"Ru1": -0.05, "Cl2": -0.47, "Cl3": -0.52}, "work_function_eV": {"clean": 4.91, "with_it": 4.96}, "d_band_centre_of_the_bonded_atoms_when_clean_eV": -0.83, "largest_move_of_a_slab_atom_Å": 0.22, "wavenumbers_cm-1": "53 73 85 132 148 183 198 274 317", "poses_and_their_eV_above_it_on_the_structures_mesh": [["Ru to 1 Al and 2 Ru; Cl to 1 Ru; Cl to 1 Al and 1 Ru", 0.0], ["Ru to 1 Al and 2 Ru; Cl to 1 Al and 1 Ru; Cl to 1 Ru", 0.0], ["Ru to 2 Al and 2 Ru; Cl to 2 Ru (×2)", 0.2], ["Ru to 2 Al and 2 Ru; Cl to 1 Ru (×2)", 0.28]], "structure_Å": "Ru1 0.00 0.00 1.86; Cl2 2.17 0.42 2.50; Cl3 -2.29 0.20 2.29; Al(s) -0.65 1.21 -0.13; Ru(s) 1.96 1.04 0.14; Ru(s) 0.20 -1.45 0.07; Al(s) -2.39 -1.43 -0.03; Ru(s) -3.23 1.06 0.05"}, "run_times": ["a search for a fragment's poses with the learned potential PET-MAD (67 atoms): 330 s on 16 vCPUs (Intel Xeon).", "relaxations with a learned potential, and not DFT (67 atoms): 7 s on one shared H100.", "rev-vdW-DF2 relaxation of a slab, 6 runs (64 to 67 atoms): 22 to 316 s each on 16 vCPUs (AMD EPYC, Intel Xeon).", "rev-vdW-DF2 single point on a slab, with a search for lower electronic states, 3 runs (64 to 67 atoms): 40 to 566 s each on 16 vCPUs (AMD EPYC, Intel Xeon).", "r²SCAN+rVV10 single point on a slab, with a search for lower electronic states, 2 runs (64 to 67 atoms): 60 to 393 s each on 16 vCPUs (AMD EPYC, Intel Xeon).", "optB88-vdW single point on a slab, with a search for lower electronic states, 2 runs (64 to 67 atoms): 34 to 61 s each on 16 vCPUs (AMD EPYC, Intel Xeon).", "RPBE single point on a slab, with a search for lower electronic states, 2 runs (64 to 67 atoms): 22 to 36 s each on 16 vCPUs (AMD EPYC, Intel Xeon).", "rev-vdW-DF2 force constants of an adsorbate by finite differences in the DFT code (67 atoms): 188 s on 16 vCPUs (AMD EPYC)."]}